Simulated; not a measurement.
{"formula": "SrCrO3", "space_group": "P4/mbm", "property": "altermagnetism and spin splitting", "method": {"name": "r²SCAN+U (U = 1 eV on Cr)", "program": "dft", "known_error": "Its classing of a given order agreed with a second analysis for all 137 antiferromagnets in our tests, so it is as sure as the calculated order and structure."}, "notes": ["The remaining notes are on the crystal's structure and ground state.", "r²SCAN+U can choose the wrong magnetic order, or give one to a crystal that really has none."], "structure": {"cell": {"a": 5.439, "c": 3.775}, "sites": [["Sr", "2a", 0, 0, 0], ["Cr", "2c", 0, 0.5, 0.5], ["O", "2d", 0, 0.5, 0], ["O", "4h", 0.2437, 0.7437, 0.5]], "relaxed_in": "r²SCAN+U (U = 1 eV on Cr)", "starting_structure": "a calculated one from the Open Quantum Materials Database"}, "values": {"is_altermagnet": false, "largest_spin_moment_within_a_sphere_μB": 1.62, "best_other_order_less_best_altermagnet_meV_per_magnetic_atom": -22}, "measured": ["Measured on SrCrO3 (tetragonal perovskite, P4/mmm): ordered moment 0.8 μB (for Cr, minority tetragonal phase)."], "ground_state": {"method": "r²SCAN+U", "program": "dft", "energy_above_hull_meV_per_atom": 31, "magnetic_order": "antiferromagnetic"}, "notes_on_the_results": {"notes": ["In the calculated order, spins are opposed in all of the Cr–Cr pairs at 3.77 Å and in all at 3.85 Å. The real crystal's pattern can be another.", "It isn't an altermagnet, since a translation takes one spin's atoms to the other's, which makes the two spins' bands the same at every k-point. Of the orders that were searched, the best altermagnet lies 22 meV per Cr higher. That compares the best order of each sort on the structure and k-points of the search's rougher runs, and so leaves out what each gains by relaxing.", "The remaining notes are on the crystal's structure and ground state.", "The crystal's structure is within 0.1 Å of space group Pm-3m.", "The crystal's relaxation began in space group Pnma with 20 atoms in the primitive cell, and ended within 0.03 Å of the higher symmetry of space group P4/mbm.", "In our tests on oxides of tetravalent or pentavalent Cr, so narrow a gap in r²SCAN with a U was typically a quarter of HSE06's. So it may be several times too narrow, though the only one that we could set against measurement was too wide."]}}